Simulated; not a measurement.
{"formula": "CuPt2RhO6", "space_group": "Cmmm", "property": "magnetic ordering temperature, exchange couplings and magnons", "method": {"name": "r²SCAN linear response, with a classical Monte Carlo", "program": "The DFT code and UppASD 6.0.2"}, "notes": ["These values belong to the calculated collinear order, which may well not be the real one, and another order would have others.", "The spins are turned slightly, with all the electrons free to relax, and the energy is mapped on E = −Σ J e·e over pairs of unit vectors, so a positive J favours parallel spins.", "The response leaves out the U with which the crystal was relaxed.", "The model leaves out anisotropy, which can hold a collinear order against a small gain.", "The Curie–Weiss temperature is much rougher than an ordering temperature, and can have the wrong sign where couplings compete.", "A coupling's neighbours are the number of such pairs that an atom of its first site has, on average.", "An element's sites are numbered as they come in the structure.", "The values leave out spin–orbit coupling.", "The remaining notes are on the crystal's structure and ground state.", "The magnetic orders were compared without spin–orbit coupling, which is strong on Rh, and can change which is lowest.", "r²SCAN+U can choose the wrong magnetic order, or give one to a crystal that really has none."], "caution": "Some of these results are doubtful; see the notes after them.", "values": {"curie_temperature_K": null, "mean_field_temperature_K": null, "curie_weiss_temperature_K": 83, "model_keeps_the_order": false, "magnon_bandwidth_meV": null, "mean_spins_with_what_they_induce_μB": {"Cu": 0.86, "Rh": 0.76}, "chief_couplings": [{"pair": "Cu–Cu", "distance_Å": 3.11, "neighbours": 2, "J_meV": 3.8}, {"pair": "Cu–Cu", "distance_Å": 6.15, "neighbours": 4, "J_meV": 2.2}, {"pair": "Rh–Rh", "distance_Å": 3.11, "neighbours": 2, "J_meV": 1.9}, {"pair": "Rh–Rh", "distance_Å": 6.22, "neighbours": 2, "J_meV": -9.2}, {"pair": "Rh–Rh", "distance_Å": 6.89, "neighbours": 8, "J_meV": 1.2}, {"pair": "Rh–Rh", "distance_Å": 12.43, "neighbours": 2, "J_meV": 9.0}, {"pair": "Cu–Rh", "distance_Å": 3.56, "neighbours": 2, "J_meV": 3.6}]}, "structure": {"cell": {"a": 7.116, "b": 10.037, "c": 3.109}, "sites": [["Cu", "2a", 0, 0, 0], ["Pt", "4f", 0.25, 0.25, 0.5], ["Rh", "2b", 0.5, 0, 0], ["O", "4j", 0, 0.1449, 0.5], ["O", "8p", 0.2002, 0.3699, 0]], "relaxed_in": "r²SCAN+U (U = 3 eV on Cu)", "starting_structure": "a calculated one from the Open Quantum Materials Database"}, "ground_state": {"method": "r²SCAN+U", "program": "dft", "energy_above_hull_meV_per_atom": 81, "magnetic_order": "ferromagnetic", "kind_of_order_is_decided_in_this_method": false}, "notes_on_the_results": {"notes": ["An oxide or a halide without a gap is often a false metal, whose couplings can be far from the real crystal's.", "In this calculation it is a metal. The moment on O1 (0.13 μB) counts as induced, and not as a spin. Induced moments are by Hirshfeld's partitioning.", "All of one atom's couplings add up to: Cu +23.5, Rh +19.2 meV. The model fades them out between 12 and 24 Å, and each sum is of the faded ones, though the chief couplings are given whole. Couplings that aren't listed change these sums markedly.", "Cooled in UppASD, the model ends in a spiral with a period of about 13 Å, 5.6 meV per spin below this order. That gain is 34.5% of the cooled state's energy. In that state the Rh–Rh pairs at 6.22 Å that are parallel in this order have a mean cosine of −0.99, and the Rh–Rh pairs at 6.89 Å that are parallel in this order have a mean cosine of +0.06.", "In a classical Monte Carlo (UppASD) the cooled state orders at 80 K, against 157 K in mean field. Since that state isn't the collinear order that was calculated, neither of its temperatures is given as a value. Couplings from small turns may not hold so far from the calculated order, so they suggest only that turning some spins would lower it. Moments this small change their size as they turn, which the model leaves out, so the temperatures may be wrong by a factor of two or more.", "The response is on a k-mesh of 1,024 points, with a smearing of 0.1 eV.", "A metal's distant couplings converge slowly. In our test on 142 metals of up to 16 atoms, by the force theorem, a k-mesh 1.5 times as fine, with the couplings faded out by 36 Å, changed the mean-field temperature by a median 1%. It changed those stiffnesses and magnon speeds that we would give as values by a median 3%, and one in ten by over 14%, and it reversed the order's stability against small turns in 9 of the metals.", "The remaining notes are on the crystal's structure and ground state.", "The magnetic order is undecided, since the lowest states are too close to rank with confidence.", "The crystal comes out as a metal with its U, which suits insulators: a U favours moments, and an order of charges or orbitals that would open a gap can be missed."]}, "run_times": {"this_property": ["r²SCAN single point (10 atoms, 144 k-points, spin-polarised, light settings): 16 s on 4 vCPUs (AMD EPYC).", "r²SCAN single point with exchange couplings (10 atoms, 1,024 k-points, spin-polarised): 29 min on 8 vCPUs (Intel Xeon).", "UppASD, classical Heisenberg Monte Carlo temperature scan with the model's ground state (2 spins and 1,050 couplings per cell, supercells of some thousands of spins): 9.6 min on 2 vCPUs (Intel Xeon).", "Together these used 4.2 vCPU-hours."]}}